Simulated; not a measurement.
{"fragment": "Si", "formula": "Si", "face": "Co(0001)", "about": "Part of a network of reactions for the thermal atomic layer deposition of Co on itself. The slab was cut from the crystal at rev-vdW-DF2's lattice (a = 2.478, c = 4.003 Å), and is 6.0 Å thick, with its lowest 50% of atoms held. It's a magnet in rev-vdW-DF2, with up to 1.7 μB on an atom, and the learned potentials that proposed its structures take no spin. In rev-vdW-DF2's tests of this slab with Cl, CO and an adatom, a finer k-mesh than the energies' moved an energy of adsorption by up to 0.02 eV (1.2%), a wider cell (where the site was the same) by 0.01 eV (0.7%), and more held layers by 0.02 eV (0.9%), where the percentages are of those energies' mean size. r²SCAN+rVV10 makes the clean slab a stronger magnet than rev-vdW-DF2 does (1.80 μB an atom against 1.67), and can stand apart on it: counted from CH₄ and H₂, it puts a C atom 0.67 eV higher, against at most 0.13 on the pure metals without spin.", "method": "Plane-wave PAW DFT. rev-vdW-DF2 made the structures and vibrations, from starts that learned potentials proposed, and r²SCAN+rVV10, optB88-vdW and RPBE are single points on those structures. optB88-vdW is close kin to rev-vdW-DF2, so their agreement shows little, and RPBE has no dispersion, so it binds large fragments too weakly. A star marks what is adsorbed. Each fragment is alone in its cell on a clean face, where a film that grows is crowded and rough. Energies are electronic, with no zero-point energy unless they say so. The slab is Co64, with its lowest 32 atoms held, in a cell of 0.85 nm² by 20 Å, with a dipole correction. Its k-mesh is 2×2 shifted for structures and 3×3 shifted for energies, which are extrapolated from a Gaussian smearing of 0.2 eV. Each energy had a search for lower electronic states. rev-vdW-DF2's also tested for a magnet, and the other methods have spin only where it found one. Free molecules and solids were relaxed in rev-vdW-DF2 too, in cells and meshes of their own, and each method has one cutoff for them and the slab. Atoms count as bonded within 1.22 times the sum of their covalent radii plus 0.1 Å, and hollows of different stacking aren't told apart. Wavenumbers are with the slab held still, so by the reduced mass the stretch of a bond to one of its atoms is too low, by up to about half where that atom is much the lighter.", "search": "The learned potential PET-MAD relaxed 32 starts, which were made by docking it at random sites. Another learned potential relaxed 48 more starts. DFT relaxed 2 of the proposed structures.", "known_errors": ["Against 9 binding energies of H, O and small molecules on Ru, Rh and Ir, derived from measurements, the mean absolute error was 0.33 eV (29% of the mean size) in rev-vdW-DF2, 0.49 (43%) in r²SCAN+rVV10, 0.33 (29%) in optB88-vdW and 0.29 (25%) in RPBE. In rev-vdW-DF2, all of them were too strong. RPBE's error is mostly that of NH₃ and two alkanes, which it binds too weakly or not at all. In rev-vdW-DF2, 7 differences between them of over 0.2 eV (0.61 on average) were 25% off, and 100% had the right sign. So rev-vdW-DF2 missed our pass mark (0.2 eV and 25%, with differences under 50% off and 85% right in sign). Trends between faces are barely tested. No measured case had a halogen, a precursor or a large ligand, or was on Mo or a compound.", "No measured case had B, Si, P, a bare cluster or a C–C scission, and the error in an energy of formation grows with each atom.", "A random 75 early fragments were searched again, about three times as hard and from another seed. In rev-vdW-DF2 that found a state over 0.1 eV lower (3% of a mean formation energy) in 6 of them, by at most 0.8 eV. The larger ones among them had had about 50 to 65 starts on PET-MAD, where later ones have 112."], "formation_energy_eV": {"reaction": "SiH4(g) → Si* + 2 H2(g)", "rev-vdW-DF2": -0.6, "r²SCAN+rVV10": -0.19, "optB88-vdW": -0.5, "RPBE": -0.11, "range": "0.49 eV, 140% of their mean size (0.41 eV without RPBE)", "signs": "agree"}, "in_rev-vdW-DF2": {"bonded": "Si to 3 Co", "bonds_to_the_slab_Å": {"Si1–Co(s)": [2.24, 2.24, 2.25]}, "bader_charge_e": 0.35, "work_function_eV": {"clean": 5.21, "with_it": 5.09}, "d_band_centre_of_the_bonded_atoms_when_clean_eV": -1.39, "moment_of_the_cell_μB": {"clean": 106.89, "with_it": 105.34}, "largest_move_of_a_slab_atom_Å": 0.07, "wavenumbers_cm-1": "160 161 315", "poses_and_their_eV_above_it_on_the_structures_mesh": [["Si to 3 Co", 0.0], ["Si to 3 Co", 0.06]], "structure_Å": "Si1 0.00 0.00 1.68; Co(s) -1.30 -0.75 0.01; Co(s) 0.00 1.50 0.01; Co(s) 1.30 -0.75 0.01"}, "run_times": ["a search for a fragment's poses with the learned potential PET-MAD (65 atoms): 51 s on 16 vCPUs (AMD EPYC).", "relaxations with a learned potential, and not DFT (65 atoms): 4 s on one shared H100.", "rev-vdW-DF2 relaxation of a slab, 3 runs (64 to 65 atoms): 82 to 283 s each on 16 vCPUs (Intel Xeon).", "rev-vdW-DF2 single point on a slab, with a search for lower electronic states, 3 runs (64 to 65 atoms): 149 to 186 s each on 16 vCPUs (AMD EPYC, Intel Xeon).", "r²SCAN+rVV10 single point on a slab, with a search for lower electronic states, 2 runs (64 to 65 atoms): 254 to 273 s each on 16 vCPUs (AMD EPYC).", "optB88-vdW single point on a slab, with a search for lower electronic states, 2 runs (64 to 65 atoms): 120 to 328 s each on 16 vCPUs (AMD EPYC, Intel Xeon).", "RPBE single point on a slab, with a search for lower electronic states, 2 runs (64 to 65 atoms): 115 to 286 s each on 16 vCPUs (Intel Xeon).", "rev-vdW-DF2 force constants of an adsorbate by finite differences in the DFT code (65 atoms): 99 s on 16 vCPUs (AMD EPYC)."]}